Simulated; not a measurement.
{"formula": "WTeO6", "space_group": "Fm-3m", "property": "Bader charges", "method": {"name": "r²SCAN, with Bader's analysis of the density", "program": "our DFT code", "known_error": "In our tests on over 100 crystals, our DFT code's and VASP's mean charges of an element differed by 0.01 e in the median, and by about 0.3 e at most, in perchlorates, where our DFT code's match a calculation with all the electrons."}, "notes": ["A Bader charge is not an oxidation state: in a salt it's usually smaller, and in an alloy it also counts how the atoms share the space.", "Our own script averages the atoms' charges, and gives any maximum of the density on a bond between two like atoms of a non-metal or metalloid to those atoms.", "The values leave out spin–orbit coupling.", "The remaining notes are on the crystal's structure and ground state.", "The gap in r²SCAN is typically 20 to 30% too narrow, by our tests."], "values": {"mean_charges_e": {"W": 3.28, "Te": 3.72, "O": -1.17}, "mean_basin_volumes_Å3": {"W": 8.4, "Te": 7.8, "O": 14.6}}, "structure": {"cell": {"a": 7.548}, "sites": [["W", "4a", 0, 0, 0], ["Te", "4b", 0.5, 0.5, 0.5], ["O", "24e", 0.25, 0, 0]], "relaxed_in": "r²SCAN", "starting_structure": "a calculated one from the Materials Project"}, "ground_state": {"method": "r²SCAN", "program": "our DFT code", "energy_above_hull_meV_per_atom": 58, "magnetic_order": "none"}, "notes_on_the_results": {"notes": ["The basins leave out 3% of the cell, where the density is under 0.001 electrons per bohr³.", "The remaining notes are on the crystal's structure and ground state.", "Another structure of this formula, one from the Materials Project in space group R-3, lies 36 meV per atom below the crystal."]}, "run_times": {"this_property": ["Our DFT code, r²SCAN single point with Bader charges (8 atoms, 7×7×7 k-mesh): 9 s on 4 vCPUs (Intel Xeon)."]}}